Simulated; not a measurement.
{"step": "SiClI2* → SiClI* + I*", "face": "NiSi₂(111)", "about": "Part of a network of reactions for the thermal atomic layer deposition of NiSi2 on itself. The slab was cut from the crystal at rev-vdW-DF2's lattice (a = 5.437 Å), and is 10.9 Å thick, with its lowest 50% of atoms held and Si outermost. In rev-vdW-DF2 it had the lowest surface energy of 18 endings of 9 low-index faces that aren't polar, each in its smallest cell, at chemical potentials midway between those of the film's equilibria with its two neighbouring solids. In rev-vdW-DF2's tests of this slab with Cl, CO and an adatom, a finer k-mesh than the energies' moved an energy of adsorption by up to 0.02 eV (2.5%), a wider cell (where the site was the same) by 0.009 eV (1.1%), and more held layers by 0.01 eV (1.2%), where the percentages are of those energies' mean size.", "method": "Plane-wave PAW DFT in our DFT code. rev-vdW-DF2 made the structures and vibrations, from starts that learned potentials proposed, and r²SCAN+rVV10, optB88-vdW and RPBE are single points on those structures. optB88-vdW is close kin to rev-vdW-DF2, so their agreement shows little, and RPBE has no dispersion, so it binds large fragments too weakly. A star marks what is adsorbed. Each fragment is alone in its cell on a clean face, where a film that grows is crowded and rough. Energies are electronic, with no zero-point energy unless they say so. The slab is Ni36Si72, with its lowest 54 atoms held, in a cell of 1.15 nm² by 27.5 Å, with a dipole correction. Its k-mesh is 2×2 shifted for structures and 3×3 shifted for energies, which are extrapolated from a Gaussian smearing of 0.2 eV. Each energy had a search for lower electronic states. rev-vdW-DF2's also tested for a magnet, and the other methods have spin only where it found one. Wavenumbers are with the slab held still, so by the reduced mass the stretch of a bond to one of its atoms is too low, by up to about half where that atom is much the lighter. Reactants and products are each at their lowest found, and apart, from runs that aren't among those timed here. Atoms count as bonded within 1.22 times the sum of their covalent radii plus 0.1 Å, and hollows of different stacking aren't told apart.", "search": "The learned potential PET-MAD began 18 scans and 40 guesses with the bonds half made, and refined the lowest, which it also tried at 24 other places. Another learned potential climbed from 32 copies of the lowest tops. DFT tried 4 of the lowest paths, and a lower one may exist. Moves between sites and conformers are taken to be faster than the step. One calculator jumped between all these structures, which is the likely cause of any warning on its trajectory's energy.", "known_errors": ["Against 15 barriers of small molecules on Ru, Rh, Ir and NiAl, derived from measurements (three are those of functionals that match molecular beams, one of them RPBE), the mean absolute error was 0.41 eV (46% of the mean size) in rev-vdW-DF2, 0.50 (55%) in r²SCAN+rVV10, 0.35 (39%) in optB88-vdW and 0.16 (18%) in RPBE. On average rev-vdW-DF2 put the 7 from the gas 0.56 eV (77%) too low, the 5 splittings on the surface 0.29 eV (31%) too low and the 3 recombinations 0.28 eV (22%) too high. In rev-vdW-DF2, 29 differences between them of over 0.2 eV (0.87 on average) were 58% off, and 86% had the right sign. So rev-vdW-DF2 missed our pass mark (0.2 eV and 25%, with differences under 50% off and 85% right in sign). RPBE met it. Trends between faces are barely tested. No measured case had a halogen, a precursor or a large ligand, or was on Mo or a silicide.", "A random 162 steps were searched again on PET-MAD alone, about three times as hard and from another seed. In rev-vdW-DF2 its top was over 0.1 eV lower (about 14% of a typical barrier) in 24, and that much higher in 11. Only 10 of the lower ones were converged saddles that lead to the products, and those were at most 0.5 eV lower.", "As a test of the program alone, VASP made r²SCAN+rVV10 single points on the same structures for 1099 steps of smaller fragments without spin. Its barriers differed from our DFT code's by a mean 0.004 eV (0.6% of their mean size), and by at most 0.03."], "outcome": "The top is a saddle that was converged on DFT's forces, with a negative curvature along its mode. DFT relaxations from its two sides gave the structures before and after it. Those could stop at 0.05 eV/Å, so either may be a shelf and no true minimum.", "top_above_the_reactants_eV": {"rev-vdW-DF2": 0.52, "r²SCAN+rVV10": 0.68, "optB88-vdW": 0.51, "RPBE": 0.57, "range": "0.17 eV, 30% of their mean size (0.17 eV without RPBE)"}, "reaction_energy_eV": {"rev-vdW-DF2": -0.09, "r²SCAN+rVV10": -0.04, "optB88-vdW": -0.07, "RPBE": -0.16, "range": "0.12 eV, of values near zero (0.05 eV without RPBE)", "signs": "agree"}, "rates": {"about": "By transition-state theory, at kT/h over the highest in free energy of the top and the two sides, with no tunnelling, diffusion or count of equivalent paths. Where two fragments meet, a constant is per site, and is to be multiplied by both coverages. The adsorbate's atoms vibrate harmonically on a rigid slab, with imaginary modes and those under 50 cm⁻¹ raised to that, which understates the entropy of what is loosely bound.", "°C": [200, 300, 400], "forward": {"rev-vdW-DF2_zero_point_change_to_the_top_eV": -0.02, "rev-vdW-DF2_prefactor_over_the_top_at_300_°C_per_s": "6.0e+12", "log10_rate_constant_per_s": {"rev-vdW-DF2": [7.5, 8.4, 9.1], "r²SCAN+rVV10": [5.8, 7.0, 7.9], "optB88-vdW": [7.6, 8.5, 9.2], "RPBE": [7.0, 8.0, 8.7], "range": [1.8, 1.5, 1.3], "range_without_RPBE": [1.8, 1.5, 1.3]}}, "backward": {"rev-vdW-DF2_zero_point_change_to_the_top_eV": -0.01, "rev-vdW-DF2_prefactor_over_the_top_at_300_°C_per_s": "3.9e+12", "log10_rate_constant_per_s": {"rev-vdW-DF2": [6.2, 7.3, 8.1], "r²SCAN+rVV10": [5.1, 6.4, 7.3], "optB88-vdW": [6.6, 7.6, 8.4], "RPBE": [4.9, 6.3, 7.2], "range": [1.7, 1.3, 1.2], "range_without_RPBE": [1.5, 1.2, 1.1]}}}, "in_rev-vdW-DF2": {"apart": {"SiClI2*": "Si to 1 Si", "SiClI*": "Si to 2 Si", "I*": "I to 1 Si"}, "along_the_path": {"before": {"eV_against_the_top_on_the_structures_mesh": -0.51, "parting_Si2–I4_Å": 2.48, "bonded": "Si to 1 Si"}, "top": {"eV_against_the_top_on_the_structures_mesh": 0.0, "parting_Si2–I4_Å": 3.28, "bonded": "Si to 1 Si; I to 1 Si"}, "after": {"eV_against_the_top_on_the_structures_mesh": -0.21, "parting_Si2–I4_Å": 4.08, "bonded": "Si to 1 Si; I to 1 Si (×2)"}}, "at_the_top": {"bonds_to_the_slab_Å": {"Si2–Si(s)": [2.4], "I4–Si(s)": [2.58]}, "own_bonds_Å": {"Cl1–Si2": 2.1, "Si2–I3": 2.52}, "bader_charge_e": -0.42, "bader_charges_e": {"Cl1": -0.72, "Si2": 1.03, "I3": -0.39, "I4": -0.35}, "work_function_eV": {"clean": 4.74, "with_it": 4.95}, "largest_move_of_a_slab_atom_Å": 0.08, "wavenumbers_cm-1": "48i 18 23 24 33 50 87 103 131 197 327 468", "structure_Å": "Cl1 0.00 0.00 3.30; Si2 -1.47 1.18 2.37; I3 -1.05 3.55 3.10; I4 -4.74 0.99 2.59; Si(s) -1.22 1.06 -0.02; Si(s) -5.02 1.06 0.03"}}, "run_times": ["a search for a fragment's poses with the learned potential PET-MAD (112 atoms): 552 s on 16 vCPUs (Intel Xeon).", "a search for a step's saddles with the learned potential PET-MAD (112 atoms): 1,194 s on 16 vCPUs (AMD EPYC).", "rev-vdW-DF2 search for a saddle and its ends in our DFT code, with the learned potential PET-MAD choosing the steps, 2 runs (112 atoms): 443 to 814 s each on 16 vCPUs (AMD EPYC).", "rev-vdW-DF2 relaxation of a slab in our DFT code (108 atoms): 33 s on 16 vCPUs (AMD EPYC).", "rev-vdW-DF2 single point on a slab in our DFT code, with a search for lower electronic states, 3 runs (108 to 112 atoms): 26 to 353 s each on 16 vCPUs (AMD EPYC).", "r²SCAN+rVV10 single point on a slab in our DFT code, with a search for lower electronic states, 2 runs (108 to 112 atoms): 128 to 174 s each on 16 vCPUs (AMD EPYC).", "optB88-vdW single point on a slab in our DFT code, with a search for lower electronic states, 2 runs (108 to 112 atoms): 47 to 59 s each on 16 vCPUs (AMD EPYC).", "RPBE single point on a slab in our DFT code, with a search for lower electronic states, 2 runs (108 to 112 atoms): 44 to 45 s each on 16 vCPUs (AMD EPYC).", "searches for saddles and their ends with a learned potential, and not DFT (112 atoms): 21 s on one shared H100.", "rev-vdW-DF2 force constants of an adsorbate by finite differences in our DFT code (112 atoms): 370 s on 16 vCPUs (AMD EPYC)."]}